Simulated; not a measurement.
{"material": "monolayer WSSe (S side down) on HfTe₂", "family": "contacts to monolayer semiconductors", "design": {"channel": "S-down-WSSe", "contact": "HfTe2", "face": null}, "system": "monolayer WSSe (S side down) on HfTe₂", "channel": "WSSe (S side down)", "contact": "HfTe₂", "contact_structure": "1T", "contact_face": "(0001)", "method": "One unstrained sheet on a slab of the contact, relaxed in r²SCAN+rVV10 by our DFT code, with 0.1 eV of Gaussian smearing, from a structure that the learned potential PET-MAD had chosen and relaxed. The free sheet's HSE06 band edges, with spin–orbit shifts from r²SCAN in VASP, are placed by the electrostatic potential at the sheet's innermost atoms. The values are the cells' weighted mean.", "check_against_measurements": {"summary": "Against published spectra of 18 monolayers on clean conductors (such as those of Bruix et al.), hole barriers were 0.20 eV off (root mean square, and 0.64 at worst), and the change from one channel to another 0.13 eV off, while three monolayer transistors' electron barriers (Xing et al. and Liu et al.) were 0.16 to 0.63 eV under the calculated ones. The change from one contact to another is much less sure: in those spectra it was 0.23 eV off, no better than predicting no change (0.20), and in devices, mostly of thicker flakes that were calculated as one sheet, it was 0.34 eV off against 0.42, a gain that rests on one laboratory's series, with only 5 of 14 large calculated changes measured at half their size or more. One more measured contact gave no result, as its relaxation didn't settle. A later comparison, with one spectrum each of MoSSe, WSSe, PtTe₂, phosphorene, arsenene and PbI₂ (such as that of Sakano et al.), was worse: their hole barriers were 0.38 eV off (0.73 for phosphorene), and a change of channel 0.41 eV, against 0.73 for predicting none. Beyond those, only the dichalcogenides of Mo and W, PtSe₂, InSe and GaSe were compared. The other properties, the metallic compounds and most of the other contacts weren't.", "properties": {"electron barrier": {"bar": "missed, with an error of 0.23 eV in a change of contact in spectra, against 0.20 for predicting no change, though it met the bar in devices and, over all the spectra, for a change of channel", "least_change_taken_as_resolved": "0.45 eV"}, "hole barrier": {"bar": "missed, with an error of 0.23 eV in a change of contact in spectra, against 0.20 for predicting no change, though it met the bar in devices and, over all the spectra, for a change of channel", "least_change_taken_as_resolved": "0.45 eV"}}, "failed": {"a barrier's change between two contacts, against spectra": "an error in a change of 0.23 eV, against a bar of 0.40 and 0.20 for predicting no change, though it beat that against devices"}}, "limits": "This is an ideal, clean and static contact to an undoped sheet, unlike a metal that is evaporated straight onto one. The free sheet's edges are moved rigidly, which leaves out the contact's screening of the gap and the mixing of their states. Barriers read from transistors can be far lower. Only pure Fe, Co and Ni have spin, and no charge density wave is looked for, though a contact's free top layer can relax into one. The sheet can shift one thin slab's work function by up to about 0.3 eV.", "notes": ["its edges are moved with the potential at its middle, so once carriers enter a band that lies on one side, the barriers can be off by about 0.3 eV"], "definitions": "The electron barrier is the sheet's conduction edge less the Fermi level, and the hole barrier the Fermi level less its valence edge. The spacing is between the two facing planes of atoms. The work of separation parts the two without letting either relax.", "free_sheet": {"structure": "Janus 2H", "lattice_A": [3.233, 3.233], "ionisation_energy_eV": 5.964, "electron_affinity_eV": 4.034}, "values": {"electron_barrier_eV": 0.845, "hole_barrier_eV": 1.085, "work_function_of_slab_underside_eV": 4.883, "vacuum_level_change_on_adding_sheet_eV": -0.709, "rigid_work_of_separation_J_per_m2": 0.262, "spacing_between_outer_planes_A": 3.516}, "cells": [{"contact_thickness": "2 layers", "contact_strains": [-0.0227, -0.0227], "area_A2": 117.67, "weight": 0.507, "values": {"electron_barrier_eV": 0.785, "hole_barrier_eV": 1.145, "work_function_of_slab_underside_eV": 4.818, "vacuum_level_change_on_adding_sheet_eV": -0.704, "rigid_work_of_separation_J_per_m2": 0.269, "spacing_between_outer_planes_A": 3.521}, "largest_force_eV_per_A": 0.012, "structure_from_learned_potential": {"cell_A": [[-3.233, 11.199, 0.0], [-8.082, -8.4, 0.0], [0.0, 0.0, 31.415]], "symbols": ["W", "S", "Se", "W", "S", "Se", "W", "S", "Se", "W", "S", "Se", "W", "S", "Se", "W", "S", "Se", "W", "S", "Se", "W", "S", "Se", "W", "S", "Se", "W", "S", "Se", "W", "S", "Se", "W", "S", "Se", "W", "S", "Se", "Te", "Te", "Te", "Te", "Te", "Te", "Te", "Te", "Te", "Hf", "Hf", "Hf", "Hf", "Hf", "Hf", "Hf", "Hf", "Hf", "Te", "Te", "Te", "Te", "Te", "Te", "Te", "Te", "Te", "Te", "Te", "Te", "Te", "Te", "Te", "Te", "Te", "Te", "Hf", "Hf", "Hf", "Hf", "Hf", "Hf", "Hf", "Hf", "Hf", "Te", "Te", "Te", "Te", "Te", "Te", "Te", "Te", "Te"], "positions_A": [[-16.472, -4.158, 22.71], [-16.472, -2.286, 21.197], [-16.469, -2.294, 24.415], [-18.09, -1.361, 22.725], [-18.092, 0.499, 21.197], [-18.094, 0.512, 24.415], [-19.711, 1.438, 22.71], [-19.706, 3.299, 21.172], [-19.71, 3.311, 24.399], [-14.857, -1.355, 22.715], [-14.866, 0.51, 21.185], [-14.854, 0.513, 24.407], [-16.478, 1.442, 22.714], [-16.479, 3.302, 21.174], [-16.476, 3.314, 24.401], [-18.093, 4.241, 22.701], [-18.089, 6.111, 21.173], [-18.086, 6.107, 24.4], [-13.242, 1.442, 22.7], [-13.237, 3.308, 21.171], [-13.243, 3.307, 24.398], [-14.86, 4.24, 22.698], [-14.853, 6.106, 21.169], [-14.859, 6.105, 24.398], [-16.473, 7.042, 22.7], [-16.477, 8.913, 21.175], [-16.468, 8.907, 24.401], [-10.009, 1.44, 22.697], [-9.998, 3.311, 21.174], [-10.007, 3.303, 24.401], [-11.622, 4.237, 22.706], [-11.612, 6.104, 21.189], [-11.629, 6.101, 24.41], [-13.241, 7.037, 22.706], [-13.237, 8.898, 21.176], [-13.246, 8.906, 24.402], [-14.858, 9.841, 22.699], [-14.859, 11.707, 21.166], [-14.857, 11.708, 24.395], [-2.151, 7.479, 17.613], [-4.848, 4.669, 17.62], [-1.083, 3.748, 17.611], [-7.542, 1.87, 17.62], [-3.762, 0.937, 17.62], [-0.003, 0.003, 17.614], [-6.453, -1.854, 17.603], [-5.914, 8.396, 17.609], [-8.626, 5.596, 17.604], [-2.697, 5.292, 15.827], [-5.383, 2.483, 15.834], [-1.613, 1.557, 15.828], [-8.077, -0.31, 15.825], [-4.296, -1.246, 15.826], [-3.766, 9.02, 15.821], [-7.004, -4.044, 15.827], [-6.463, 6.213, 15.827], [-9.16, 3.412, 15.826], [-8.62, -2.485, 14.031], [-3.233, 3.114, 14.034], [-7.541, -6.22, 14.032], [-5.92, 0.314, 14.033], [-2.149, -0.617, 14.027], [-9.694, 1.244, 14.024], [-4.845, -3.421, 14.033], [-4.311, 6.845, 14.028], [-7.001, 4.04, 14.034], [-2.155, 7.466, 10.578], [-4.85, 4.666, 10.578], [-1.078, 3.733, 10.578], [-7.544, 1.867, 10.578], [-3.772, 0.933, 10.578], [0.0, 0.0, 10.578], [-6.466, -1.867, 10.578], [-5.927, 8.4, 10.578], [-8.621, 5.6, 10.578], [-2.694, 5.289, 8.79], [-5.388, 2.489, 8.79], [-1.616, 1.556, 8.79], [-8.082, -0.311, 8.79], [-4.311, -1.244, 8.79], [-3.772, 9.022, 8.79], [-7.005, -4.044, 8.79], [-6.466, 6.222, 8.79], [-9.16, 3.422, 8.79], [-8.621, -2.489, 7.0], [-3.233, 3.111, 7.0], [-7.544, -6.222, 7.0], [-5.927, 0.311, 7.0], [-2.155, -0.622, 7.0], [-9.699, 1.244, 7.0], [-4.85, -3.422, 7.0], [-4.311, 6.844, 7.0], [-7.005, 4.044, 7.0]]}, "structure_after_dft": {"cell_A": [[-3.233, 11.199, 0.0], [-8.082, -8.4, 0.0], [0.0, 0.0, 31.415]], "symbols": ["W", "S", "Se", "W", "S", "Se", "W", "S", "Se", "W", "S", "Se", "W", "S", "Se", "W", "S", "Se", "W", "S", "Se", "W", "S", "Se", "W", "S", "Se", "W", "S", "Se", "W", "S", "Se", "W", "S", "Se", "W", "S", "Se", "Te", "Te", "Te", "Te", "Te", "Te", "Te", "Te", "Te", "Hf", "Hf", "Hf", "Hf", "Hf", "Hf", "Hf", "Hf", "Hf", "Te", "Te", "Te", "Te", "Te", "Te", "Te", "Te", "Te", "Te", "Te", "Te", "Te", "Te", "Te", "Te", "Te", "Te", "Hf", "Hf", "Hf", "Hf", "Hf", "Hf", "Hf", "Hf", "Hf", "Te", "Te", "Te", "Te", "Te", "Te", "Te", "Te", "Te"], "positions_A": [[-16.468, -4.153, 22.629], [-16.471, -2.279, 21.118], [-16.464, -2.293, 24.34], [-18.087, -1.359, 22.65], [-18.092, 0.499, 21.119], [-18.093, 0.514, 24.341], [-19.707, 1.44, 22.631], [-19.707, 3.301, 21.088], [-19.707, 3.314, 24.318], [-14.853, -1.352, 22.636], [-14.868, 0.512, 21.105], [-14.852, 0.516, 24.33], [-16.477, 1.444, 22.637], [-16.481, 3.302, 21.089], [-16.474, 3.318, 24.319], [-18.091, 4.245, 22.616], [-18.089, 6.117, 21.086], [-18.081, 6.11, 24.316], [-13.24, 1.444, 22.619], [-13.236, 3.309, 21.085], [-13.243, 3.308, 24.316], [-14.857, 4.241, 22.613], [-14.85, 6.108, 21.081], [-14.857, 6.105, 24.313], [-16.469, 7.045, 22.614], [-16.476, 8.919, 21.09], [-16.463, 8.907, 24.32], [-10.005, 1.443, 22.615], [-9.997, 3.316, 21.092], [-10.004, 3.305, 24.321], [-11.619, 4.239, 22.625], [-11.607, 6.107, 21.108], [-11.628, 6.101, 24.333], [-13.236, 7.037, 22.624], [-13.233, 8.901, 21.093], [-13.244, 8.906, 24.322], [-14.853, 9.843, 22.617], [-14.858, 11.71, 21.083], [-14.854, 11.71, 24.313], [-2.156, 7.475, 17.576], [-4.851, 4.662, 17.584], [-1.086, 3.742, 17.572], [-7.544, 1.863, 17.58], [-3.763, 0.934, 17.583], [-0.003, -0.004, 17.576], [-6.458, -1.86, 17.565], [-5.916, 8.393, 17.571], [-8.627, 5.588, 17.565], [-2.698, 5.294, 15.792], [-5.386, 2.487, 15.798], [-1.615, 1.558, 15.791], [-8.081, -0.309, 15.788], [-4.302, -1.243, 15.791], [-3.769, 9.023, 15.781], [-7.006, -4.042, 15.792], [-6.466, 6.218, 15.792], [-9.162, 3.416, 15.787], [-8.623, -2.488, 14.009], [-3.234, 3.113, 14.012], [-7.543, -6.221, 14.009], [-5.922, 0.312, 14.011], [-2.153, -0.618, 14.005], [-9.696, 1.243, 14.002], [-4.848, -3.422, 14.012], [-4.313, 6.842, 14.006], [-7.002, 4.04, 14.011], [-2.155, 7.466, 10.725], [-4.85, 4.666, 10.725], [-1.078, 3.733, 10.725], [-7.544, 1.867, 10.725], [-3.772, 0.933, 10.725], [0.0, 0.0, 10.725], [-6.466, -1.867, 10.725], [-5.927, 8.4, 10.725], [-8.621, 5.6, 10.725], [-2.694, 5.289, 8.945], [-5.388, 2.489, 8.945], [-1.616, 1.556, 8.945], [-8.082, -0.311, 8.945], [-4.311, -1.244, 8.945], [-3.772, 9.022, 8.945], [-7.005, -4.044, 8.945], [-6.466, 6.222, 8.945], [-9.16, 3.422, 8.945], [-8.621, -2.489, 7.158], [-3.233, 3.111, 7.158], [-7.544, -6.222, 7.158], [-5.927, 0.311, 7.158], [-2.155, -0.622, 7.158], [-9.699, 1.244, 7.158], [-4.85, -3.422, 7.158], [-4.311, 6.844, 7.158], [-7.005, 4.044, 7.158]]}}, {"contact_thickness": "2 layers", "contact_strains": [0.0233, 0.0233], "area_A2": 171.99, "weight": 0.493, "values": {"electron_barrier_eV": 0.906, "hole_barrier_eV": 1.024, "work_function_of_slab_underside_eV": 4.949, "vacuum_level_change_on_adding_sheet_eV": -0.715, "rigid_work_of_separation_J_per_m2": 0.255, "spacing_between_outer_planes_A": 3.512}, "largest_force_eV_per_A": 0.006, "structure_from_learned_potential": {"cell_A": [[-1.616, -13.999, 0.0], [11.315, -8.4, 0.0], [0.0, 0.0, 31.034]], "symbols": ["W", "S", "Se", "W", "S", "Se", "W", "S", "Se", "W", "S", "Se", "W", "S", "Se", "W", "S", "Se", "W", "S", "Se", "W", "S", "Se", "W", "S", "Se", "W", "S", "Se", "W", "S", "Se", "W", "S", "Se", "W", "S", "Se", "W", "S", "Se", "W", "S", "Se", "W", "S", "Se", "W", "S", "Se", "W", "S", "Se", "W", "S", "Se", "Te", "Te", "Te", "Te", "Te", "Te", "Te", "Te", "Te", "Te", "Te", "Te", "Hf", "Hf", "Hf", "Hf", "Hf", "Hf", "Hf", "Hf", "Hf", "Hf", "Hf", "Hf", "Te", "Te", "Te", "Te", "Te", "Te", "Te", "Te", "Te", "Te", "Te", "Te", "Te", "Te", "Te", "Te", "Te", "Te", "Te", "Te", "Te", "Te", "Te", "Te", "Hf", "Hf", "Hf", "Hf", "Hf", "Hf", "Hf", "Hf", "Hf", "Hf", "Hf", "Hf", "Te", "Te", "Te", "Te", "Te", "Te", "Te", "Te", "Te", "Te", "Te", "Te"], "positions_A": [[4.039, -28.493, 22.295], [4.044, -26.632, 20.759], [4.035, -26.622, 23.985], [2.422, -25.689, 22.283], [2.411, -23.817, 20.759], [2.434, -23.825, 23.985], [0.806, -22.886, 22.308], [0.79, -21.018, 20.787], [0.82, -21.021, 24.009], [8.891, -31.289, 22.332], [8.89, -29.425, 20.814], [8.889, -29.422, 24.034], [7.271, -28.493, 22.33], [7.277, -26.643, 20.786], [7.264, -26.612, 24.008], [5.653, -25.693, 22.291], [5.655, -23.833, 20.748], [5.654, -23.818, 23.976], [4.038, -22.889, 22.276], [4.034, -21.018, 20.748], [4.045, -21.025, 23.976], [2.421, -20.088, 22.292], [2.416, -18.224, 20.759], [2.426, -18.22, 23.986], [0.803, -17.29, 22.293], [0.804, -15.429, 20.752], [0.808, -15.418, 23.98], [10.502, -28.488, 22.33], [10.496, -26.637, 20.787], [10.508, -26.609, 24.009], [8.885, -25.692, 22.306], [8.89, -23.837, 20.758], [8.885, -23.813, 23.984], [7.27, -22.892, 22.276], [7.284, -21.021, 20.75], [7.268, -21.028, 23.977], [5.657, -20.091, 22.277], [5.67, -18.218, 20.76], [5.648, -18.232, 23.986], [4.04, -17.292, 22.283], [4.047, -15.426, 20.752], [4.033, -15.426, 23.981], [2.422, -14.491, 22.278], [2.421, -12.618, 20.753], [2.428, -12.628, 23.981], [0.808, -11.688, 22.296], [0.802, -9.809, 20.79], [0.817, -9.833, 24.012], [10.504, -22.89, 22.282], [10.512, -21.017, 20.761], [10.507, -21.029, 23.987], [8.891, -20.091, 22.294], [8.905, -18.213, 20.79], [8.884, -18.236, 24.012], [7.275, -17.293, 22.309], [7.29, -15.429, 20.789], [7.26, -15.427, 24.011], [0.014, 0.003, 17.234], [-0.792, -6.999, 17.206], [1.64, -3.73, 17.222], [0.824, -10.742, 17.221], [3.258, -7.476, 17.221], [5.67, -4.204, 17.234], [2.441, -14.466, 17.238], [4.871, -11.2, 17.234], [7.291, -7.933, 17.235], [6.475, -14.928, 17.222], [8.91, -11.654, 17.221], [8.085, -18.669, 17.22], [1.906, -1.392, 15.532], [1.102, -8.409, 15.526], [3.521, -5.138, 15.529], [2.721, -12.141, 15.532], [5.146, -8.876, 15.527], [7.55, -5.604, 15.526], [4.32, -15.87, 15.532], [6.757, -12.598, 15.528], [9.181, -9.323, 15.526], [8.361, -16.335, 15.526], [10.799, -13.058, 15.525], [9.983, -20.067, 15.529], [0.558, -13.064, 13.826], [1.367, -6.067, 13.824], [2.17, -16.798, 13.825], [2.986, -9.806, 13.824], [5.403, -6.537, 13.82], [6.205, -17.266, 13.823], [4.597, -13.535, 13.825], [7.026, -10.265, 13.82], [7.827, -20.995, 13.82], [8.638, -13.996, 13.823], [11.067, -10.724, 13.823], [10.253, -17.734, 13.824], [0.0, 0.0, 10.408], [-0.808, -7.0, 10.408], [1.616, -3.733, 10.408], [0.808, -10.733, 10.408], [3.233, -7.466, 10.408], [5.658, -4.2, 10.408], [2.425, -14.466, 10.408], [4.85, -11.199, 10.408], [7.274, -7.933, 10.408], [6.466, -14.932, 10.408], [8.891, -11.666, 10.408], [8.082, -18.666, 10.408], [1.886, -1.4, 8.706], [1.078, -8.4, 8.706], [3.502, -5.133, 8.706], [2.694, -12.133, 8.706], [5.119, -8.866, 8.706], [7.544, -5.6, 8.706], [4.311, -15.866, 8.706], [6.735, -12.599, 8.706], [9.16, -9.333, 8.706], [8.352, -16.332, 8.706], [10.777, -13.066, 8.706], [9.968, -20.066, 8.706], [0.539, -13.066, 7.0], [1.347, -6.066, 7.0], [2.155, -16.799, 7.0], [2.964, -9.8, 7.0], [5.388, -6.533, 7.0], [6.197, -17.266, 7.0], [4.58, -13.533, 7.0], [7.005, -10.266, 7.0], [7.813, -20.999, 7.0], [8.621, -13.999, 7.0], [11.046, -10.733, 7.0], [10.238, -17.732, 7.0]]}, "structure_after_dft": {"cell_A": [[-1.616, -13.999, 0.0], [11.315, -8.4, 0.0], [0.0, 0.0, 31.034]], "symbols": ["W", "S", "Se", "W", "S", "Se", "W", "S", "Se", "W", "S", "Se", "W", "S", "Se", "W", "S", "Se", "W", "S", "Se", "W", "S", "Se", "W", "S", "Se", "W", "S", "Se", "W", "S", "Se", "W", "S", "Se", "W", "S", "Se", "W", "S", "Se", "W", "S", "Se", "W", "S", "Se", "W", "S", "Se", "W", "S", "Se", "W", "S", "Se", "Te", "Te", "Te", "Te", "Te", "Te", "Te", "Te", "Te", "Te", "Te", "Te", "Hf", "Hf", "Hf", "Hf", "Hf", "Hf", "Hf", "Hf", "Hf", "Hf", "Hf", "Hf", "Te", "Te", "Te", "Te", "Te", "Te", "Te", "Te", "Te", "Te", "Te", "Te", "Te", "Te", "Te", "Te", "Te", "Te", "Te", "Te", "Te", "Te", "Te", "Te", "Hf", "Hf", "Hf", "Hf", "Hf", "Hf", "Hf", "Hf", "Hf", "Hf", "Hf", "Hf", "Te", "Te", "Te", "Te", "Te", "Te", "Te", "Te", "Te", "Te", "Te", "Te"], "positions_A": [[4.044, -28.493, 22.242], [4.05, -26.631, 20.705], [4.035, -26.622, 23.934], [2.426, -25.688, 22.228], [2.41, -23.811, 20.706], [2.439, -23.828, 23.935], [0.808, -22.884, 22.264], [0.784, -21.015, 20.742], [0.824, -21.021, 23.968], [8.893, -31.286, 22.294], [8.89, -29.423, 20.776], [8.89, -29.421, 23.998], [7.274, -28.492, 22.292], [7.28, -26.646, 20.74], [7.265, -26.608, 23.966], [5.658, -25.692, 22.243], [5.657, -23.832, 20.696], [5.657, -23.816, 23.926], [4.041, -22.888, 22.225], [4.032, -21.016, 20.697], [4.047, -21.024, 23.927], [2.421, -20.087, 22.244], [2.413, -18.226, 20.705], [2.427, -18.216, 23.934], [0.803, -17.289, 22.242], [0.801, -15.429, 20.694], [0.81, -15.414, 23.924], [10.504, -28.487, 22.292], [10.492, -26.641, 20.74], [10.511, -26.603, 23.966], [8.887, -25.691, 22.261], [8.889, -23.838, 20.705], [8.889, -23.808, 23.934], [7.274, -22.889, 22.225], [7.284, -21.016, 20.697], [7.269, -21.026, 23.927], [5.658, -20.089, 22.226], [5.674, -18.215, 20.706], [5.645, -18.231, 23.935], [4.04, -17.291, 22.228], [4.051, -15.425, 20.694], [4.032, -15.425, 23.924], [2.425, -14.489, 22.218], [2.422, -12.612, 20.695], [2.432, -12.63, 23.925], [0.811, -11.685, 22.244], [0.8, -9.8, 20.743], [0.822, -9.835, 23.968], [10.506, -22.887, 22.228], [10.51, -21.009, 20.706], [10.51, -21.028, 23.935], [8.894, -20.087, 22.245], [8.909, -18.205, 20.743], [8.883, -18.237, 23.969], [7.278, -17.291, 22.263], [7.298, -15.427, 20.741], [7.256, -15.427, 23.967], [0.007, 0.002, 17.21], [-0.802, -6.998, 17.19], [1.636, -3.725, 17.203], [0.815, -10.748, 17.202], [3.251, -7.475, 17.203], [5.662, -4.199, 17.21], [2.431, -14.466, 17.212], [4.858, -11.202, 17.21], [7.28, -7.933, 17.214], [6.46, -14.925, 17.203], [8.9, -11.651, 17.204], [8.075, -18.67, 17.203], [1.895, -1.393, 15.5], [1.088, -8.407, 15.505], [3.511, -5.136, 15.503], [2.705, -12.138, 15.501], [5.132, -8.872, 15.502], [7.541, -5.602, 15.503], [4.311, -15.867, 15.5], [6.744, -12.595, 15.503], [9.168, -9.324, 15.502], [8.35, -16.332, 15.505], [10.788, -13.057, 15.505], [9.97, -20.065, 15.503], [0.545, -13.065, 13.796], [1.355, -6.068, 13.803], [2.161, -16.8, 13.796], [2.972, -9.802, 13.798], [5.394, -6.535, 13.796], [6.199, -17.266, 13.798], [4.588, -13.532, 13.796], [7.014, -10.265, 13.796], [7.817, -20.997, 13.796], [8.629, -13.996, 13.803], [11.054, -10.729, 13.798], [10.242, -17.732, 13.803], [0.0, 0.0, 10.515], [-0.808, -7.0, 10.515], [1.616, -3.733, 10.515], [0.808, -10.733, 10.515], [3.233, -7.466, 10.515], [5.658, -4.2, 10.515], [2.425, -14.466, 10.515], [4.85, -11.199, 10.515], [7.274, -7.933, 10.515], [6.466, -14.932, 10.515], [8.891, -11.666, 10.515], [8.082, -18.666, 10.515], [1.886, -1.4, 8.812], [1.078, -8.4, 8.812], [3.502, -5.133, 8.812], [2.694, -12.133, 8.812], [5.119, -8.866, 8.812], [7.544, -5.6, 8.812], [4.311, -15.866, 8.812], [6.735, -12.599, 8.812], [9.16, -9.333, 8.812], [8.352, -16.332, 8.812], [10.777, -13.066, 8.812], [9.968, -20.066, 8.812], [0.539, -13.066, 7.107], [1.347, -6.066, 7.107], [2.155, -16.799, 7.107], [2.964, -9.8, 7.107], [5.388, -6.533, 7.107], [6.197, -17.266, 7.107], [4.58, -13.533, 7.107], [7.005, -10.266, 7.107], [7.813, -20.999, 7.107], [8.621, -13.999, 7.107], [11.046, -10.733, 7.107], [10.238, -17.732, 7.107]]}}], "notes_on_the_results": {"notes": ["the sheet is polar, so its ionisation energy and affinity are those of the side that faces the contact; on the free sheet's far side the vacuum level differs from that side's by −0.71 eV, in r²SCAN"]}, "run_times": ["starting structure from the learned potential PET-MAD, 2 runs (93 to 129 atoms): 48 to 57 s each on 16 vCPUs (AMD EPYC).", "r²SCAN+rVV10 relaxation in our DFT code (93 atoms): 1,766 s on 16 vCPUs (AMD EPYC).", "r²SCAN+rVV10 single point in our DFT code, 2 runs (93 to 129 atoms): 178 to 440 s each on 60 vCPUs (Intel Xeon).", "r²SCAN+rVV10 single points on the whole and its two parts in our DFT code (93 atoms): 405 s on 16 vCPUs (Intel Xeon).", "r²SCAN+rVV10 relaxation in our DFT code (129 atoms): 1,690 s on 60 vCPUs (Intel Xeon).", "r²SCAN+rVV10 single points on the whole and its two parts in our DFT code (129 atoms): 460 s on 60 vCPUs (AMD EPYC)."]}